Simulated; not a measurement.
{"formula": "Y3ScS6", "space_group": "R-3", "property": "band gap under pressure", "method": {"name": "r²SCAN, from cells of slightly less and more volume with the shape and atoms relaxed, at 0 K", "program": "dft", "known_error": "In our tests of r²SCAN on nine mostly stiff crystals without moments, the gap's dE/d ln V was on average 1.0 eV from the measured one and its dE/dP 7 meV per GPa, though a soft crystal's error per GPa can be many times that."}, "notes": ["The remaining notes are on the crystal's structure and ground state.", "The gap in r²SCAN is typically 20 to 30% too narrow, by our tests."], "caution": "Some of these results are doubtful; see the notes after them.", "values": {"gap_slope_with_pressure_meV_per_GPa": -10.7, "gap_slope_with_log_volume_eV": 0.77, "least_direct_gap_slope_with_log_volume_eV": 0.47, "hydrostatic_bulk_modulus_GPa": 72.4}, "structure": {"cell": {"a": 11.283, "c": 13.362}, "sites": [["Y", "18f", 0.0504, 0.2712, 0.2008], ["Sc", "3a", 0, 0, 0], ["Sc", "3b", 0, 0, 0.5], ["S", "18f", 0.0208, 0.2049, 0.398], ["S", "18f", 0.0309, 0.1912, 0.882]], "relaxed_in": "r²SCAN", "starting_structure": "a calculated one from the Alexandria database"}, "ground_state": {"method": "r²SCAN", "program": "dft", "energy_above_hull_meV_per_atom": 19, "band_gap_eV": 2.84, "magnetic_order": "none"}, "notes_on_the_results": {"notes": ["With 2% less and more volume (steps of 0.02 in ln V), and the shape and atoms relaxed, the pressure changes by +1.50 and −1.39 GPa, which is a bulk modulus of 72.4 GPa. Each 1% of volume changes a by 0.32% and c by 0.36%.", "The r²SCAN gap changes by −17 meV when squeezed and by +13 meV when stretched, so dE/d ln V is 0.77 eV and dE/dP is −10.7 meV per GPa.", "The least direct gap changes by −11 meV when squeezed and by +8 meV when stretched, so its dE/d ln V is 0.47 eV and its dE/dP is −6.5 meV per GPa.", "A slope of under 1 eV in the volume is within the method's error, so even its sign is unsure.", "The remaining notes are on the crystal's structure and ground state.", "Another structure of this formula, one built by analogy with a form of Er₃ScS₆, in space group P2_1/m, lies 7 meV per atom below the crystal."]}, "run_times": {"this_property": ["r²SCAN relaxation in a fixed cell, 5 runs (20 atoms, 81 k-points): from 9 s (1 step) to 19 s (5 steps) on 16 vCPUs (AMD EPYC), summing to 65 s.", "r²SCAN single point with band energies, 3 runs (20 atoms, 3×3×3 k-mesh, bands at 30 k-points): 7 to 9 s each on 16 vCPUs (AMD EPYC), summing to 25 s.", "Together these used 24 vCPU-minutes."]}}